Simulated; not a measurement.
{"material": "HfO2 with uncompensated vacancies on 3.12% of the O sites, stress-free", "wanted": "its permittivity, stiffness and piezoelectric constants", "series": ["HfO2 with n uncompensated anion vacancies, in a cell of 32 formula units, stress-free: the number n changes", "Fluorite oxides with 2 uncompensated anion vacancies, in a cell of 32 formula units, stress-free: the host changes"], "method": "Plane-wave PAW DFT in our DFT code, at 0 K, in a neutral periodic cell of 32 formula units, Hf32O62, with a smooth cutoff centred at 570 eV (510 in HSE06). Structures were searched with the learned potential PET-MAD, and relaxed on the forces of r²SCAN+rVV10. Vacancies and guest anions are on the lowest sites that a search of each stress-free phase found. The search for the tetragonal phase leans against forms in which Hf and Zr lose their eighth bond, so such a form can lie lower. The cell's edges are relaxed and its angles held, but for the monoclinic one. Values in r²SCAN, PBEsol, LDA and HSE06 are each relaxed again in that functional, on its own lattice. Gaps are between the last filled and the first empty level on four k-points that include Γ, after a search for lower electronic states. Optical permittivities and Born charges are by perturbation theory, on k-points that our DFT code refines. The ions' harmonic response, the stiffness and the Berry phases are by finite differences on the k-point (¼, ¼, ¼), and in HSE06 on those four points.", "definitions": "Permittivities are relative and at fixed strain, stiffnesses are at fixed field, and piezoelectric constants are the proper ones. All are those of one domain, with no part from moving walls, hopping defects or a change of phase. Axes 1, 2 and 3 are x, y and z, which lie along or near each cell's a, b and c. In the polar phase a is the long axis, and c points along the polarisation as counted from the fluorite structure. The tetragonal phase has a cell like the fluorite's, and its fourfold axis is that of its largest shift, which is usually a. d33f is along c, with the plane across it clamped. A mean is a third of the trace. The effective polar frequency is that at which one vibration with all the Born charges' strength would give the ions' part of the permittivity. The shifts are means along axis 3, for a field or a strain along it, and linearity is tested only there. Coordinations are Hoppe's effective ones.", "known_errors": ["Mean errors of r²SCAN+rVV10 against measurements at room temperature, with marks that were set beforehand: monoclinic and polar fluorites' static permittivity, 17% on 4 values (mark 25%); bulk yttria-stabilised zirconia's static permittivity, 21% on 4 values (mark 20%) and 44% on 1 change with doping, which misses; doped tetragonal and cubic films' static permittivity, 41% on 6 values (mark 25%), which misses; yttria-stabilised zirconia's optical permittivity, 9% on 1 value (mark 10%).", "For HfO2 and its alloys alone, the sizes were off by these amounts: static permittivity −31 to +145% (8 values).", "For ZrO2 and its alloys alone, the sizes were off by these amounts: static permittivity −11 to +27% (6 values); optical permittivity +9% (1 value).", "Laboratories differ by up to about half on these permittivities. Stiffnesses, piezoelectric constants, strained films and uncompensated vacancies weren't checked against measurements.", "Against denser k-meshes, in one or two doped cells, the semilocal permittivities, stiffnesses and e33 moved by 0.2% at most, and the shears' e by under 2%, but the one k-point splits tetragonal HfO2's two equal principal values by up to 6%.", "In 16 polar cells VASP, along our DFT code's patterns of shifts, differed on average by 2.9% in the ions' part of ε33, 3.7% in e33 and 0.6% in C33.", "In 3 doped hafnias, the standard deviation between two or three quasi-random arrangements was 0 to 2% in the monoclinic phase's mean static permittivity, 1 to 5% in the polar one's, 18 to 39% in the tetragonal one's and 7 to 43% in e33.", "In 5 doped zirconias, the standard deviation between two or three quasi-random arrangements was 0 to 1% in the monoclinic phase's mean static permittivity, 1 to 10% in the polar one's, 2 to 7% in the tetragonal one's and 3 to 32% in e33."], "doubts": ["Some of these results are doubtful; see the notes after them."], "phases": {"polar orthorhombic (Pca2₁)": {"mean_static_permittivity": {"r²SCAN+rVV10": 21.2, "r²SCAN": 21.8, "PBEsol": 22.5, "LDA": 21.4, "HSE06": 20.9}, "static_permittivity_11_22_33": {"r²SCAN+rVV10": [19.1, 23.0, 21.5], "r²SCAN": [19.6, 23.8, 22.1], "PBEsol": [20.4, 24.9, 22.4], "LDA": [19.5, 23.7, 21.1], "HSE06": [18.7, 22.7, 21.5]}, "mean_optical_permittivity": {"r²SCAN+rVV10": 5.08, "r²SCAN": 5.05, "PBEsol": 5.54, "LDA": 5.58, "HSE06": 4.72}, "e33_C_per_m2": {"r²SCAN+rVV10": -1.65, "r²SCAN": -1.49, "PBEsol": -1.59, "LDA": -1.76, "HSE06": -1.47}, "e31_C_per_m2": {"r²SCAN+rVV10": -1.42, "r²SCAN": -1.62, "PBEsol": -1.37, "LDA": -1.15, "HSE06": -1.66}, "e32_C_per_m2": {"r²SCAN+rVV10": -1.42, "r²SCAN": -1.4, "PBEsol": -1.37, "LDA": -1.35, "HSE06": -1.35}, "e15_C_per_m2": {"r²SCAN+rVV10": -0.19, "r²SCAN": -0.24, "PBEsol": -0.18, "LDA": -0.12, "HSE06": -0.25}, "e24_C_per_m2": {"r²SCAN+rVV10": 0.65, "r²SCAN": 0.64, "PBEsol": 0.7, "LDA": 0.73, "HSE06": 0.56}, "d33_pm_per_V": {"r²SCAN+rVV10": -3.2, "r²SCAN": -2.5, "PBEsol": -3.2, "LDA": -3.9, "HSE06": -2.5}, "d31_pm_per_V": {"r²SCAN+rVV10": -1.9, "r²SCAN": -2.9, "PBEsol": -1.9, "LDA": -0.8, "HSE06": -3.1}, "d32_pm_per_V": {"r²SCAN+rVV10": -1.8, "r²SCAN": -1.7, "PBEsol": -1.8, "LDA": -1.7, "HSE06": -1.4}, "d15_pm_per_V": {"r²SCAN+rVV10": -1.9, "r²SCAN": -2.5, "PBEsol": -1.9, "LDA": -1.2, "HSE06": -2.8}, "d24_pm_per_V": {"r²SCAN+rVV10": 6.6, "r²SCAN": 6.7, "PBEsol": 7.7, "LDA": 7.6, "HSE06": 5.6}, "d33f_pm_per_V": {"r²SCAN+rVV10": -4.4, "r²SCAN": -3.91, "PBEsol": -4.44, "LDA": -4.82, "HSE06": -3.8}, "C11_C22_C33_GPa": {"r²SCAN+rVV10": [405, 403, 375], "r²SCAN": [386, 402, 381], "PBEsol": [386, 383, 357], "LDA": [420, 400, 365], "HSE06": [380, 409, 388]}, "C23_C13_C12_GPa": {"r²SCAN+rVV10": [127, 117, 157], "r²SCAN": [127, 110, 148], "PBEsol": [124, 116, 152], "LDA": [131, 131, 170], "HSE06": [128, 107, 145]}, "C44_C55_C66_GPa": {"r²SCAN+rVV10": [98, 99, 141], "r²SCAN": [96, 93, 136], "PBEsol": [90, 92, 133], "LDA": [95, 101, 144], "HSE06": [99, 92, 136]}, "Hill_bulk_and_shear_moduli_GPa": {"r²SCAN+rVV10": [220, 118], "r²SCAN": [215, 116], "PBEsol": [212, 111], "LDA": [227, 117], "HSE06": [214, 117]}, "gap_eV": {"r²SCAN+rVV10": 1.6, "r²SCAN": 1.58, "PBEsol": 1.3, "LDA": 1.28, "HSE06": 2.13}, "lattice_constants_A": {"r²SCAN+rVV10": [5.23, 5.015, 5.025], "r²SCAN": [5.245, 5.028, 5.042], "PBEsol": [5.227, 5.014, 5.022], "LDA": [5.182, 4.974, 4.977], "HSE06": [5.243, 5.032, 5.046]}, "what_explains_them_in_r²SCAN+rVV10": {"volume_per_cation_site_A3": 32.95, "density_g_per_cm3": 10.558, "by_element": {"Hf": {"coordination": 6.6, "bond_A": 2.129, "bader_charge_e": 2.65, "mean_born_charge_e": 5.13, "shift_against_O_pm_per_MV_per_cm": 0.67, "shift_against_O_pm_per_percent_of_strain": -1.18}, "O": {"coordination": 3.4, "bond_A": 2.127, "bader_charge_e": -1.37, "mean_born_charge_e": -2.65}}, "anions'_mean_polar_shift_A": 0.302, "vacancies'_and_guest_anions'_sites": [{"what": "anion vacancy", "bonded_sites": ["Hf", "Hf", "Hf", "Hf"], "nearest_vacancy_A": 2.6}, {"what": "anion vacancy", "bonded_sites": ["Hf", "Hf", "Hf", "Hf"], "nearest_vacancy_A": 2.6}], "effective_polar_frequency_per_cm": 315, "ions'_part_of_the_permittivity_33": {"linear": 16.6, "between fields of ±1 MV/cm": 16.6}, "with_the_ions_clamped": {"e33_C_per_m2": 0.62, "C33_GPa": 438}, "ions'_part_of_e33_C_per_m2": {"linear": -2.27, "between strains of ±0.5%": -2.28}}}, "tetragonal (P4₂/nmc)": {"mean_static_permittivity": {"r²SCAN+rVV10": 73.0, "r²SCAN": 95.3, "PBEsol": 80.2, "LDA": 59.1, "HSE06": 74.1}, "static_permittivity's_principal_values": {"r²SCAN+rVV10": [17.4, 100.1, 101.6], "r²SCAN": [18.2, 117.7, 149.9], "PBEsol": [18.6, 107.0, 115.1], "LDA": [18.8, 69.7, 88.8], "HSE06": [17.6, 98.2, 106.6]}, "mean_optical_permittivity": {"r²SCAN+rVV10": 5.11, "r²SCAN": 5.07, "PBEsol": 5.59, "LDA": 5.68, "HSE06": 4.77}, "Hill_bulk_and_shear_moduli_GPa": {"r²SCAN+rVV10": [205, 68]}, "gap_eV": {"r²SCAN+rVV10": 1.58, "r²SCAN": 1.59, "PBEsol": 1.23, "LDA": 1.13, "HSE06": 2.18}, "lattice_constants_A": {"r²SCAN+rVV10": [5.169, 5.039, 5.039], "r²SCAN": [5.195, 5.051, 5.051], "PBEsol": [5.16, 5.038, 5.038], "LDA": [5.096, 4.996, 4.996], "HSE06": [5.181, 5.051, 5.051]}, "share_of_Hf_and_Zr_with_eight_bonds_of_those_that_vacancies_allow": {"r²SCAN+rVV10": 1.0, "r²SCAN": 1.0, "PBEsol": 1.0, "LDA": 1.0, "HSE06": 1.0}, "what_explains_them_in_r²SCAN+rVV10": {"volume_per_cation_site_A3": 32.81, "density_g_per_cm3": 10.602, "by_element": {"Hf": {"coordination": 6.4, "bond_A": 2.138, "bader_charge_e": 2.66, "mean_born_charge_e": 5.2, "shift_against_O_pm_per_MV_per_cm": 3.83}, "O": {"coordination": 3.3, "bond_A": 2.138, "bader_charge_e": -1.37, "mean_born_charge_e": -2.68}}, "largest_shear_stress_that_the_held_shape_leaves_GPa": 0.2, "anions'_mean_tetragonal_shift_along_a_b_c_A": [0.26, 0.0, 0.0], "vacancies'_and_guest_anions'_sites": [{"what": "anion vacancy", "bonded_sites": ["Hf", "Hf", "Hf", "Hf"], "nearest_vacancy_A": 2.6}, {"what": "anion vacancy", "bonded_sites": ["Hf", "Hf", "Hf", "Hf"], "nearest_vacancy_A": 2.6}], "effective_polar_frequency_per_cm": 154, "ions'_part_of_the_permittivity_33": {"linear": 95.6, "between fields of ±1 MV/cm": 93.6}}}, "monoclinic (P2₁/c)": {"mean_static_permittivity": {"r²SCAN+rVV10": 17.6, "r²SCAN": 17.9, "PBEsol": 18.6, "LDA": 17.9, "HSE06": 17.1}, "static_permittivity's_principal_values": {"r²SCAN+rVV10": [14.3, 18.3, 20.0], "r²SCAN": [14.7, 18.5, 20.3], "PBEsol": [15.2, 19.3, 21.3], "LDA": [14.5, 18.7, 20.6], "HSE06": [14.4, 17.6, 19.4]}, "mean_optical_permittivity": {"r²SCAN+rVV10": 5.01, "r²SCAN": 4.97, "PBEsol": 5.49, "LDA": 5.57, "HSE06": 4.62}, "Hill_bulk_and_shear_moduli_GPa": {"r²SCAN+rVV10": [185, 101]}, "gap_eV": {"r²SCAN+rVV10": 1.39, "r²SCAN": 1.39, "PBEsol": 0.98, "LDA": 0.88, "HSE06": 2.0}, "lattice_constants_A": {"r²SCAN+rVV10": [5.25, 5.085, 5.181], "r²SCAN": [5.286, 5.109, 5.178], "PBEsol": [5.26, 5.091, 5.175], "LDA": [5.203, 5.043, 5.14], "HSE06": [5.294, 5.122, 5.171]}, "what_explains_them_in_r²SCAN+rVV10": {"angles_deg": [90.0, 90.0, 99.2], "volume_per_cation_site_A3": 34.13, "density_g_per_cm3": 10.192, "by_element": {"Hf": {"coordination": 6.5, "bond_A": 2.124, "bader_charge_e": 2.64, "mean_born_charge_e": 5.06, "shift_against_O_pm_per_MV_per_cm": 0.48}, "O": {"coordination": 3.4, "bond_A": 2.125, "bader_charge_e": -1.36, "mean_born_charge_e": -2.61}}, "largest_shear_stress_that_the_held_shape_leaves_GPa": 0.2, "vacancies'_and_guest_anions'_sites": [{"what": "anion vacancy", "bonded_sites": ["Hf", "Hf", "Hf", "Hf"], "nearest_vacancy_A": 4.2}, {"what": "anion vacancy", "bonded_sites": ["Hf", "Hf", "Hf"], "nearest_vacancy_A": 4.2}], "effective_polar_frequency_per_cm": 351, "ions'_part_of_the_permittivity_33": {"linear": 13.1, "between fields of ±1 MV/cm": 13.1}}}}, "changes": {"from": "HfO2, stress-free", "the polar phase's mean static permittivity": {"r²SCAN+rVV10": 0.3, "r²SCAN": 0.2, "PBEsol": 0.2, "LDA": 0.3, "HSE06": 0.1, "methods_agree_on_the_sign": "too close to tell"}, "the polar phase's e33, in C/m²": {"r²SCAN+rVV10": -0.25, "r²SCAN": -0.22, "PBEsol": -0.25, "LDA": -0.29, "HSE06": -0.17, "methods_agree_on_the_sign": "yes"}, "the polar phase's d33 with its plane clamped, in pm/V": {"r²SCAN+rVV10": -0.98, "r²SCAN": -0.81, "PBEsol": -1.02, "LDA": -1.18, "HSE06": -0.69, "methods_agree_on_the_sign": "yes"}, "the tetragonal phase's mean static permittivity": {"r²SCAN+rVV10": -6.6, "r²SCAN": -26.8, "PBEsol": -5.2, "LDA": 2.9, "HSE06": -7.2, "methods_agree_on_the_sign": "no"}, "the monoclinic phase's mean static permittivity": {"r²SCAN+rVV10": 0.3, "r²SCAN": 0.3, "PBEsol": 0.4, "LDA": 0.4, "HSE06": 0.1, "methods_agree_on_the_sign": "too close to tell"}}, "r²SCAN+rVV10_structure_of_the_polar_phase": {"cell_A": [[10.46, 0.0, 0.0], [0.0, 10.03, 0.0], [0.0, 0.0, 10.049]], "fractional_positions": {"Hf": "0.9812 0.9914 0.9985; 0.9828 0.9906 0.5016; 0.0189 0.7565 0.7481; 0.0167 0.7593 0.2495; 0.9832 0.4913 0.0007; 0.9836 0.4904 0.4988; 0.0163 0.2584 0.7499; 0.0160 0.2580 0.2491; 0.7654 0.9905 0.7546; 0.7670 0.9919 0.2498; 0.7334 0.7617 0.9970; 0.7322 0.7594 0.5029; 0.7660 0.4923 0.7500; 0.7665 0.4927 0.2493; 0.7331 0.2597 0.0014; 0.7340 0.2583 0.4995; 0.4861 0.9897 0.9978; 0.4835 0.9912 0.5011; 0.5149 0.7602 0.7540; 0.5168 0.7587 0.2492; 0.4837 0.4912 0.0004; 0.4843 0.4918 0.4999; 0.5166 0.2589 0.7499; 0.5159 0.2587 0.2501; 0.2662 0.9910 0.7492; 0.2668 0.9910 0.2490; 0.2332 0.7586 0.0005; 0.2347 0.7590 0.4991; 0.2673 0.4898 0.7497; 0.2661 0.4910 0.2497; 0.2336 0.2581 0.0003; 0.2338 0.2587 0.4991", "O": "0.8811 0.8540 0.6323; 0.8678 0.8534 0.3756; 0.8822 0.8522 0.1182; 0.9329 0.5918 0.8202; 0.8160 0.5889 0.5671; 0.9353 0.5882 0.3164; 0.8148 0.5879 0.0658; 0.8675 0.3540 0.8742; 0.8827 0.3551 0.6252; 0.8675 0.3543 0.3744; 0.8825 0.3553 0.1250; 0.9346 0.0855 0.8160; 0.8155 0.0876 0.5645; 0.9355 0.0868 0.3170; 0.8171 0.0920 0.0717; 0.6303 0.8964 0.6319; 0.6180 0.8962 0.3753; 0.6329 0.8982 0.1187; 0.6870 0.6676 0.8144; 0.5658 0.6621 0.5665; 0.6851 0.6628 0.3176; 0.5657 0.6623 0.0662; 0.6185 0.3969 0.8747; 0.6331 0.3953 0.6253; 0.6176 0.3955 0.3748; 0.6320 0.3960 0.1252; 0.6827 0.1589 0.8218; 0.5656 0.1619 0.5673; 0.6847 0.1611 0.3168; 0.5648 0.1620 0.0674; 0.3672 0.8546 0.8746; 0.3818 0.8541 0.6245; 0.3682 0.8545 0.3742; 0.3832 0.8543 0.1242; 0.4359 0.5864 0.8173; 0.3152 0.5878 0.5668; 0.4351 0.5891 0.3166; 0.3157 0.5885 0.0672; 0.3683 0.3525 0.8748; 0.3830 0.3541 0.6245; 0.3674 0.3553 0.3747; 0.3821 0.3543 0.1250; 0.4376 0.0852 0.8142; 0.3152 0.0884 0.5675; 0.4345 0.0889 0.3184; 0.3157 0.0869 0.0651; 0.1130 0.8923 0.8749; 0.1328 0.8953 0.6245; 0.1178 0.8958 0.3749; 0.1323 0.8956 0.1247; 0.1865 0.6604 0.8172; 0.0655 0.6614 0.5659; 0.1847 0.6619 0.3166; 0.0665 0.6605 0.0683; 0.1174 0.3953 0.8744; 0.1325 0.3948 0.6246; 0.1174 0.3950 0.3744; 0.1325 0.3954 0.1249; 0.1848 0.1606 0.8171; 0.0655 0.1611 0.5671; 0.1852 0.1618 0.3158; 0.0647 0.1626 0.0656"}}, "notes_on_the_results": {"doubts": ["The methods disagree widely on the tetragonal phase's mean static permittivity: from 59.1 to 95.3."]}, "run_times": ["one phase's search with PET-MAD, and its r²SCAN+rVV10 relaxations in our DFT code, 3 runs (96 atoms): 83 to 106 s each on 4 vCPUs (AMD EPYC).", "r²SCAN+rVV10 single points in our DFT code with a vacancy on each distinct site, and relaxations with steps from PET-MAD, 6 runs (94 to 95 atoms): 320 to 2,842 s each on 4 vCPUs (AMD EPYC).", "r²SCAN+rVV10 relaxations and responses to fields and strains, for 3 phases, in our DFT code (94 atoms): 244 s on one H200.", "the phases relaxed again in r²SCAN, in our DFT code, with steps from PET-MAD (94 atoms): 470 s on 4 vCPUs (AMD EPYC).", "r²SCAN relaxations and responses to fields and strains, for 3 phases, in our DFT code (94 atoms): 129 s on one H200.", "the phases relaxed again in PBEsol, in our DFT code, with steps from PET-MAD (94 atoms): 338 s on 4 vCPUs (AMD EPYC).", "PBEsol relaxations and responses to fields and strains, for 3 phases, in our DFT code (94 atoms): 108 s on one H200.", "the phases relaxed again in LDA, in our DFT code, with steps from PET-MAD (94 atoms): 347 s on 4 vCPUs (AMD EPYC).", "LDA relaxations and responses to fields and strains, for 3 phases, in our DFT code (94 atoms): 102 s on one H100.", "HSE06 relaxations and responses to fields and strains, for 3 phases, in our DFT code (94 atoms): 588 s on one H200."]}